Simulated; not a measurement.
{"material": "amorphous Co₇₇B₂₃", "nominal_atomic_percent": {"B": 23.0, "Co": 77.0}, "how_its_cells_were_made": "The learned potential PET-OMat-S 1.0 cooled 4 melts of about 100 atoms (starting temperature 2400 to 2600 K) at 66 to 72 K/ps, with its pressure corrected to DFT's, to 45% of their starting temperature, and then to 300 K in a few ps. VASP, in r²SCAN at one k-point, with collinear spin from a ferromagnetic start, then relaxed each glass's atoms and volume at 0 K. So fast a quench leaves more disorder than a real glass has, and the composition may really crystallise or unmix.", "cell": "Number 4 of 4. One cell's values scatter about the glass's.", "atoms_in_the_cell": {"B": 23, "Co": 77}, "structure": {"method": "A learned potential's quench, relaxed in r²SCAN by VASP.", "cubic_cell_side_angstrom": 9.857, "positions_angstrom": {"B": [[6.61, 8.37, 5.15], [1.2, 2.87, 9.63], [9.78, 5.49, 0.01], [7.79, 2.05, 5.17], [4.46, 7.78, 0.68], [5.07, 9.41, 0.26], [9.34, 5.12, 5.67], [0.87, 1.61, 8.36], [6.35, 4.22, 1.77], [8.39, 7.69, 1.83], [3.99, 4.61, 9.19], [7.93, 0.81, 8.39], [9.5, 3.96, 6.92], [8.87, 6.85, 3.38], [8.04, 1.86, 3.3], [3.78, 8.95, 7.49], [9.37, 3.05, 2.97], [3.25, 2.61, 6.78], [2.26, 1.16, 2.11], [3.39, 4.89, 1.1], [6.86, 6.72, 8.89], [5.61, 6.89, 4.81], [2.4, 6.31, 6.27]], "Co": [[7.37, 4.86, 9.75], [5.41, 3.29, 0.12], [2.74, 6.82, 1.11], [2.48, 0.71, 7.57], [5.75, 2.76, 4.72], [3.24, 2.72, 8.86], [1.89, 4.83, 9.54], [3.09, 8.91, 9.39], [0.8, 6.89, 5.05], [7.97, 2.96, 1.28], [7.27, 2.77, 8.63], [1.69, 0.11, 3.69], [9.72, 8.68, 3.07], [6.09, 2.09, 2.4], [5.17, 5.76, 0.73], [3.36, 9.23, 1.97], [7.7, 5.95, 4.88], [1.57, 4.57, 5.33], [5.57, 5.37, 8.11], [6.55, 8.01, 0.88], [0.19, 9.57, 8.35], [7.45, 8.74, 8.54], [7.51, 3.78, 6.24], [8.91, 9.25, 0.54], [9.71, 5.03, 3.63], [4.27, 7.13, 6.5], [1.94, 7.98, 7.31], [3.32, 6.54, 8.67], [6.74, 7.17, 6.75], [4.21, 1.35, 0.9], [1.22, 8.84, 1.23], [3.54, 5.98, 4.56], [5.49, 5.0, 5.76], [0.32, 4.0, 1.41], [6.6, 1.52, 6.73], [6.73, 0.82, 0.26], [4.69, 8.72, 4.3], [7.83, 5.67, 2.03], [8.18, 5.52, 7.59], [4.88, 0.82, 8.44], [7.82, 0.09, 2.37], [5.13, 3.15, 7.36], [1.77, 1.7, 5.45], [1.81, 0.98, 0.16], [3.85, 1.48, 3.42], [4.52, 7.12, 2.66], [9.14, 1.85, 7.07], [9.29, 7.59, 7.29], [5.54, 9.65, 2.33], [9.3, 0.77, 4.49], [6.92, 7.73, 3.29], [0.61, 9.39, 6.01], [0.11, 1.25, 2.09], [5.23, 7.93, 8.64], [9.22, 1.62, 9.68], [6.68, 0.44, 4.45], [8.05, 9.63, 6.53], [7.59, 3.78, 3.65], [2.58, 3.03, 1.32], [9.57, 3.1, 5.05], [1.42, 3.17, 7.36], [5.84, 5.4, 3.42], [8.62, 8.12, 5.03], [3.58, 3.51, 4.86], [1.02, 7.31, 9.33], [4.41, 3.84, 2.58], [2.91, 9.17, 5.53], [2.22, 7.68, 3.37], [9.45, 3.83, 8.89], [3.32, 4.71, 7.13], [4.29, 1.22, 5.79], [8.58, 6.98, 9.78], [1.57, 2.83, 3.42], [5.55, 9.27, 6.57], [0.39, 6.54, 1.79], [0.84, 5.64, 7.44], [2.19, 5.1, 2.82]]}}, "density": {"method": "The volume that VASP's r²SCAN gave after the learned potential's quench.", "known_error": "Against 31 measured amorphous metals it was 3% high on average, and its root-mean-square error in a change was 9%.", "g_per_cm3": 8.3}}